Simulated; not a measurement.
{"formula": "Na6Ge2S7", "space_group": "C2/c", "property": "refractive index and optical absorption", "method": {"name": "r²SCAN by independent particles, moved to HSE06's gap, without excitons, local fields, phonons or spin–orbit coupling", "program": "dft", "known_error": "In our tests on 54 crystals with direct gaps over 1.2 eV, it missed the refractive index measured below the gap by 3% on average, while Abbe numbers were about a quarter too high, and absorption near the edge was often only half the measured."}, "notes": ["The onsets share the error of HSE06's gap. In our tests on 150 semiconductors to which it gave 1 to 4 eV, HSE06 missed the measured gap by 0.3 eV on average, and was up to about 1 eV too narrow in ionic ones.", "The remaining notes are on the crystal's structure and ground state.", "The gap in r²SCAN is typically 20 to 30% too narrow, by our tests."], "values": {"refractive_index_at_long_wavelengths": 2.01, "electronic_permittivity": 4.05, "refractive_index_at_589_nm": 2.09, "refractive_index_at_589_nm_by_polarisation": {"at 47° from a": 2.08, "at 32° from c": 2.09, "along b": 2.1}, "birefringence_at_long_wavelengths": 0.021, "birefringence_at_589_nm": 0.018, "abbe_number": 18, "onset_of_direct_absorption_at_1_per_μm_eV": 3.81, "onset_above_band_gap_eV": 0.14, "onset_of_direct_absorption_at_10_per_μm_eV": 4.14, "direct_absorption_at_589_nm_per_μm": 0, "efficiency_of_an_ideal_solar_cell_0.5_μm_thick_by_direct_absorption_percent": 0.4}, "structure": {"cell": {"a": 9.084, "b": 10.458, "c": 15.064, "beta": 105}, "sites": [["Na", "4a", 0, 0, 0], ["Na", "4e", 0, 0.078, 0.25], ["Na", "8f", 0.1156, 0.3541, 0.5743], ["Na", "8f", 0.2287, 0.222, 0.8616], ["Ge", "8f", 0.1569, 0.4183, 0.3612], ["S", "4e", 0, 0.5379, 0.25], ["S", "8f", 0.0519, 0.2423, 0.3947], ["S", "8f", 0.1318, 0.1248, 0.679], ["S", "8f", 0.1969, 0.4372, 0.9727]], "relaxed_in": "r²SCAN", "starting_structure": "a measured one from the Crystallography Open Database"}, "ground_state": {"method": "r²SCAN", "program": "dft", "energy_above_hull_meV_per_atom": 0, "magnetic_order": "none"}, "notes_on_the_results": {"notes": ["Every transition is moved up by 0.61 eV, which makes the least direct gap 3.68 eV, as in HSE06. That is also its band gap.", "The transition across r²SCAN's least direct gap, at Γ, is weak: its Kane energy 2|p|²/m is 0.97 eV, as a mean over polarisations. The first transition at that point whose mean Kane energy is 1 eV or more lies 0.15 eV higher.", "Some polarisation reaches 1 per μm at 3.70 eV, and at 3.92 eV all of them do, a spread of 0.22 eV. The first polarisation lies at 7° from a and the last along b, 90° apart.", "Up to 11 eV, the mean ε₂, smoothed, has peaks of 2.8 at 4.8 eV and 7.7 at 6.9 eV."]}, "run_times": {"this_property": ["HSE06 single point with band energies (30 atoms, 9 k-points, bands at 6 k-points): 57 s on 16 vCPUs (AMD EPYC).", "r²SCAN single point with independent-particle optics (30 atoms, 24 k-points, 128 empty bands): 28 min on 4 vCPUs (AMD EPYC).", "r²SCAN single point with independent-particle optics (30 atoms, 24 k-points, 1 k-point for the optics, 58 empty bands): 20 s on 16 vCPUs (AMD EPYC).", "Together these used 2.2 vCPU-hours."]}}